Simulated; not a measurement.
{"formula": "La2Cu3Sn6", "space_group": "Cmcm", "property": "Mössbauer parameters", "of": {"nucleus": "119Sn"}, "method": {"name": "r²SCAN", "program": "dft", "known_error": "In our tests its isomer shifts missed 27 measured ones by 0.12 mm/s on average, and its splittings were typically a quarter off, and too large for tin(II)."}, "notes": ["The parameters are for atoms at rest. Velocities are for the γ ray of 23.87 keV. The splitting has the sign of eQVzz, for the excited level's tabulated quadrupole moment Q of −132 mb (Stone, IAEA, INDC(NDS)-0833, 2021). A site's number counts its element's sites in the structure's order.", "The isomer shift is against CaSnO₃ or SnO₂, from the density at the nucleus by a straight line that is fitted to the measured shifts of 27 sites. How well it ranks similar crystals hasn't been tested.", "Spin–orbit coupling is left out, which can move the gradients at and beside Sn. In our tests it moved some heavy elements' by next to nothing, and Bi's in Bi₂Se₃ by over half.", "The remaining notes are on the crystal's structure and ground state.", "r²SCAN puts grey tin, the reference for Sn, about 0.1 eV per atom too far below white tin, the metal (against the real difference in Mehl et al., arXiv:2010.07168). So a metal's formation energy can be about 0.1 eV too high for each Sn atom, as our fit to measured intermetallics also finds, with a wide scatter. That changes its energy above the hull only where elemental Sn is a competing phase."], "caution": "The crystal's structure or ground state is in some doubt; see the notes after the results.", "values": {"sites": {"Sn1": {"isomer_shift_mm_per_s": 1.92, "quadrupole_splitting_mm_per_s": -0.92, "Vzz_1e21_V_per_m2": 11.1, "asymmetry": 0.06, "Vzz_axis": "along b"}, "Sn2": {"isomer_shift_mm_per_s": 1.7, "quadrupole_splitting_mm_per_s": -0.11, "Vzz_1e21_V_per_m2": 1.34, "asymmetry": 0.34, "Vzz_axis": "along c"}, "Sn3": {"isomer_shift_mm_per_s": 2.12, "quadrupole_splitting_mm_per_s": 0.88, "Vzz_1e21_V_per_m2": -10.6, "asymmetry": 0.04, "Vzz_axis": "at 51° to its shortest bond (to Cu)"}}, "mean_isomer_shift_mm_per_s": 2.02}, "structure": {"cell": {"a": 6.378, "b": 25.761, "c": 6.384}, "sites": [["La", "4c", 0, 0.0933, 0.25], ["La", "4c", 0, 0.4065, 0.25], ["Cu", "4c", 0, 0.8511, 0.25], ["Cu", "8e", 0.2675, 0, 0], ["Sn", "4c", 0, 0.5572, 0.25], ["Sn", "4c", 0, 0.952, 0.25], ["Sn", "16h", 0.2342, 0.3054, 0.5163]], "relaxed_in": "r²SCAN", "starting_structure": "a guess, made by putting other elements into another crystal's structure, and relaxing or resizing it with learned potentials"}, "ground_state": {"method": "r²SCAN", "program": "dft", "energy_above_hull_meV_per_atom": 1, "magnetic_order": "none"}, "notes_on_the_results": {"notes": ["At Sn2, a coarser mesh of k-points changes the quadrupole splitting by 0.01 mm/s.", "By Löwdin's projections, Sn1's valence shell holds 1.45 s and 3.14 p electrons, of which the p orbital along the axis of Vzz holds 0.98 electrons, and the two across it 1.08 each on average; Sn2's valence shell holds 1.43 s and 3.31 p electrons, of which the p orbital along the axis of Vzz holds 1.08 electrons, and the two across it 1.11 each on average; Sn3's valence shell holds 1.45 s and 2.66 p electrons, of which the p orbital along the axis of Vzz holds 0.96 electrons, and the two across it 0.85 each on average. These counts move charge from anions to cations, so they compare only between sites with like neighbours, and to about 0.03 electron. In our tests an imbalance of under 0.2 electron followed the gradient poorly. In a few test crystals an s electron was worth about +3.6 mm/s of shift, and a p electron −0.4.", "The remaining notes are on the crystal's structure and ground state.", "Learned potentials relaxed some other structures of this formula and put them higher, and DFT didn't calculate them, so one may still be lower."]}, "run_times": {"this_property": ["r²SCAN single point with electric field gradients, 2 runs (22 atoms): 22 s (160 k-points) and 65 s (384 k-points) on 16 vCPUs.", "r²SCAN single point (22 atoms, 160 k-points): 77 s on 16 vCPUs (Intel Xeon).", "Together these used 44 vCPU-minutes."]}}